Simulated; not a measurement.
{"material": "amorphous Hf₀.₈Zr₀.₂O₂ on monolayer MoTe₂", "family": "amorphous insulators on monolayer channels", "design": {"channel": "MoTe2", "host": "Hf", "guest": "Zr", "share": 0.2, "nitrogen": 0}, "what": "one periodic stack of amorphous Hf₀.₈Zr₀.₂O₂ and monolayer MoTe₂, with two interfaces", "formula": "Hf36Mo12Zr9H8O94Te24", "method": "A stack is periodic, with one perfect trigonal prismatic sheet of 12 formula units between the two faces of a film of the insulator. The film was melted and quenched alone by the learned potential PET-MAD, with every mass set to 25 u, and four hydrogens on each face, which extra anions balance (two H₂O in an oxide). Restraints kept it within 21 Å, the anions apart, and each hydrogen on an anion near its face. That potential, with D3's dispersion, laid the sheet on the film and set the stack's height. Then r²SCAN+rVV10 relaxed its atoms for up to about eight steps at Γ, and r²SCAN at one other k-point lined up the sheet and the film's middle by the potentials at their atoms. The insulator's edges are medians over 6 cells of the glass alone, which PET-MAD quenched and r²SCAN relaxed. They are from PBE0 with 1/ε∞ of exact exchange, in one snapshot of PET-MAD's zero-point and 300 K vibrations. The sheet is cut from the 2H crystal, as r²SCAN+rVV10 relaxes that. Its edges are the free sheet's in HSE06, each moved as spin–orbit coupling moves r²SCAN's. The code is our DFT code, but for the crystal, the spin–orbit shifts and the glass's ε∞, which are VASP's.", "check_against_measurements": {"summary": "This method failed its check, against 20 barriers for holes by photoemission on MoS₂ and WS₂ of one or more layers. A change of insulator was 1.31 eV off (root mean square), where 0.5 was allowed and predicting no change gives 1.28. The values were 1.0 eV off, and the worst, one each of TiO₂ and ZnO, 2.5 eV. Three changes of channel on silica were 0.95 eV off, against 0.57. Six conduction edges by internal photoemission were from 0.4 eV too low to 1.4 eV too high. These figures are from before hydrogen was tethered to the anions in the melt. The channel's gap, which the barrier for electrons subtracts, is unchecked, as are the density, the permittivity and the bonds.", "properties": {}}, "caveats": ["The barriers rest on the dipoles of the film's faces, which the potential and the assumed amount of hydrogen set, and the standard errors leave that out. The potential feels no long-range field, and nothing keeps a film unpolarised. So a stack's barriers are for the film's middle, between faces whose own can differ by 2 eV. An insulator that is grown on a sheet may meet it quite differently, and its screening of the sheet's gap isn't included.", "A stack has a gap if r²SCAN gives it over 0.3 eV at its one k-point. The others are averaged in, and the mean is unsound if they are the majority.", "By our own rule, a cell is partly crystallised if its cations' strongest Bragg peak is over half a perfect crystal's. Glassy ones have 0.15 to 0.4 of it, and some lie between.", "The hybrid's gaps of these glasses can miss those of real films by about 2 eV either way. Silica's is 9.9 eV against a measured 8.9 (Afanas'ev and Stesmans, 2000).", "The quick quench leaves defects in some films, such as molecules of water, or silicon with under four anions."], "this_stack": {"electron_barrier_ev": 1.902, "hole_barrier_ev": 2.79, "r2scan_gap_at_one_k_point_ev": 1.524}, "mean_of_all_stacks": {"electron_barrier_ev": 1.819, "hole_barrier_ev": 2.875, "percent_with_a_gap": 100.0}, "partly_crystallised": false, "strongest_bragg_peak_of_the_cations": 0.224, "closest_pair_across_without_hydrogen": {"atoms": "Te–O", "angstrom": 3.27}, "hydrogens_on_no_anion": 0, "quench_ps": 13.8, "structure_from_learned_potential": {"lattice_angstrom": [[12.271, 0.0, 0.0], [-6.135, 10.627, 0.0], [0.0, 0.0, 24.133]], "sites_fractional": [["Mo", 0.1988, 0.6887, 0.0727], ["Te", 0.8657, 0.3559, 0.9985], ["Te", 0.8661, 0.3551, 0.1475], ["Mo", 0.3659, 0.0227, 0.074], ["Te", 0.0321, 0.6878, 0.9981], ["Te", 0.0336, 0.6885, 0.1483], ["Mo", 0.1968, 0.1876, 0.0748], ["Te", 0.8649, 0.8555, 0.9991], ["Te", 0.8664, 0.8564, 0.1477], ["Mo", 0.366, 0.5223, 0.0738], ["Te", 0.0323, 0.1883, 0.9987], ["Te", 0.031, 0.1902, 0.1483], ["Mo", 0.533, 0.8567, 0.0739], ["Te", 0.1998, 0.522, 0.9985], ["Te", 0.2006, 0.5231, 0.1466], ["Mo", 0.5322, 0.3546, 0.075], ["Te", 0.1987, 0.0225, 0.9996], ["Te", 0.1984, 0.0211, 0.1486], ["Mo", 0.6991, 0.6895, 0.0745], ["Te", 0.3628, 0.3532, 0.0014], ["Te", 0.365, 0.3553, 0.1488], ["Mo", 0.8655, 0.0233, 0.0735], ["Te", 0.5314, 0.6888, 0.9998], ["Te", 0.5322, 0.689, 0.1484], ["Mo", 0.6993, 0.1895, 0.0736], ["Te", 0.3668, 0.8562, 0.9993], ["Te", 0.365, 0.8551, 0.1477], ["Mo", 0.8676, 0.5224, 0.0741], ["Te", 0.5324, 0.1893, 0.9995], ["Te", 0.5329, 0.1884, 0.1492], ["Mo", 0.0323, 0.8544, 0.0735], ["Te", 0.7004, 0.5221, 0.0016], ["Te", 0.7003, 0.5224, 0.1486], ["Mo", 0.0324, 0.3557, 0.0726], ["Te", 0.6991, 0.0233, 0.999], ["Te", 0.699, 0.0232, 0.1482], ["Hf", 0.2315, 0.6622, 0.7125], ["Hf", 0.1055, 0.3663, 0.6767], ["O", 0.5011, 0.5316, 0.4751], ["O", 0.9417, 0.0683, 0.3787], ["Hf", 0.6749, 0.2744, 0.3248], ["Hf", 0.903, 0.0687, 0.7366], ["Hf", 0.1981, 0.1049, 0.6617], ["O", 0.7255, 0.3374, 0.6398], ["Hf", 0.4678, 0.2447, 0.7702], ["O", 0.2406, 0.765, 0.7845], ["Hf", 0.8638, 0.0081, 0.61], ["Zr", 0.6947, 0.0547, 0.8437], ["O", 0.7654, 0.0873, 0.4275], ["O", 0.3812, 0.2427, 0.6955], ["O", 0.7149, 0.5949, 0.5618], ["O", 0.5321, 0.5266, 0.7321], ["O", 0.5104, 0.9829, 0.4753], ["O", 0.4409, 0.6944, 0.5322], ["Hf", 0.5415, 0.8057, 0.5962], ["O", 0.3763, 0.0819, 0.806], ["O", 0.5881, 0.8574, 0.3949], ["O", 0.7666, 0.0161, 0.6758], ["Hf", 0.8223, 0.5087, 0.7681], ["Zr", 0.6216, 0.5042, 0.417], ["O", 0.0898, 0.4919, 0.7305], ["O", 0.9334, 0.9855, 0.7982], ["O", 0.0092, 0.2543, 0.7487], ["O", 0.5361, 0.0306, 0.8794], ["Hf", 0.5834, 0.0248, 0.3904], ["O", 0.0767, 0.4313, 0.3757], ["O", 0.9202, 0.4711, 0.5697], ["O", 0.2655, 0.3976, 0.7242], ["O", 0.2576, 0.9153, 0.537], ["Hf", 0.958, 0.2449, 0.4056], ["O", 0.7939, 0.5768, 0.6908], ["O", 0.0545, 0.884, 0.4003], ["O", 0.5624, 0.6242, 0.3725], ["Hf", 0.3004, 0.3699, 0.4387], ["O", 0.5698, 0.1991, 0.7186], ["O", 0.3968, 0.9787, 0.3787], ["Hf", 0.5256, 0.2206, 0.6379], ["Hf", 0.9742, 0.7079, 0.4198], ["Hf", 0.9212, 0.3065, 0.5586], ["Hf", 0.5754, 0.5217, 0.8223], ["O", 0.3954, 0.3498, 0.8071], ["O", 0.9693, 0.3014, 0.4803], ["O", 0.6902, 0.9637, 0.5684], ["O", 0.1495, 0.0731, 0.5822], ["O", 0.6872, 0.6605, 0.8833], ["O", 0.4365, 0.5273, 0.6021], ["O", 0.6535, 0.1031, 0.3188], ["Hf", 0.0888, 0.0596, 0.4144], ["O", 0.9163, 0.9408, 0.4708], ["O", 0.3336, 0.0546, 0.6306], ["O", 0.6131, 0.1071, 0.6311], ["O", 0.5304, 0.3931, 0.896], ["Hf", 0.3014, 0.8712, 0.6122], ["O", 0.9902, 0.6857, 0.7556], ["Zr", 0.7903, 0.5118, 0.612], ["O", 0.1036, 0.3791, 0.5871], ["O", 0.9192, 0.525, 0.4625], ["O", 0.9082, 0.2682, 0.6468], ["O", 0.3196, 0.5368, 0.4153], ["O", 0.3518, 0.7498, 0.4318], ["O", 0.3765, 0.2865, 0.5586], ["Zr", 0.8059, 0.8278, 0.8329], ["Hf", 0.3817, 0.935, 0.8329], ["O", 0.1462, 0.736, 0.4564], ["Hf", 0.9664, 0.4694, 0.3238], ["Hf", 0.7587, 0.3571, 0.4514], ["O", 0.7474, 0.2419, 0.5201], ["Zr", 0.5243, 0.4619, 0.548], ["O", 0.7895, 0.6681, 0.4314], ["O", 0.1348, 0.2637, 0.4065], ["O", 0.196, 0.1686, 0.4846], ["O", 0.8377, 0.8491, 0.5848], ["O", 0.6711, 0.7847, 0.4776], ["Hf", 0.707, 0.6895, 0.7087], ["O", 0.1422, 0.5412, 0.5003], ["O", 0.0734, 0.4779, 0.2614], ["Hf", 0.1764, 0.5911, 0.422], ["O", 0.8475, 0.2289, 0.8584], ["Hf", 0.3098, 0.1045, 0.5347], ["Hf", 0.5232, 0.7983, 0.7351], ["Hf", 0.7437, 0.1982, 0.6915], ["Hf", 0.0047, 0.7755, 0.6843], ["O", 0.2096, 0.694, 0.5765], ["O", 0.4542, 0.5722, 0.8462], ["O", 0.1786, 0.774, 0.6742], ["O", 0.6766, 0.7953, 0.7682], ["Hf", 0.0448, 0.6397, 0.5331], ["Hf", 0.3238, 0.8995, 0.455], ["Hf", 0.4881, 0.6983, 0.4447], ["O", 0.2647, 0.4073, 0.5159], ["O", 0.4358, 0.3391, 0.4052], ["O", 0.7328, 0.9234, 0.8691], ["O", 0.5183, 0.9178, 0.7875], ["O", 0.9612, 0.1497, 0.5582], ["Zr", 0.9704, 0.3592, 0.8072], ["O", 0.126, 0.9519, 0.7032], ["Hf", 0.4066, 0.422, 0.6705], ["O", 0.5017, 0.2332, 0.3096], ["O", 0.2226, 0.8448, 0.8785], ["Zr", 0.0839, 0.7188, 0.8304], ["O", 0.755, 0.6437, 0.7883], ["O", 0.7578, 0.1058, 0.7639], ["O", 0.9675, 0.6799, 0.6103], ["O", 0.639, 0.3946, 0.7971], ["O", 0.9523, 0.5248, 0.8309], ["O", 0.4157, 0.8023, 0.6694], ["O", 0.9755, 0.8059, 0.855], ["Hf", 0.8203, 0.7702, 0.5122], ["O", 0.4992, 0.1616, 0.5543], ["O", 0.8118, 0.401, 0.2775], ["O", 0.6012, 0.7489, 0.6647], ["O", 0.9705, 0.7459, 0.5052], ["O", 0.2279, 0.1162, 0.361], ["O", 0.5642, 0.4084, 0.6294], ["Zr", 0.7798, 0.933, 0.4195], ["Hf", 0.3055, 0.4684, 0.801], ["O", 0.6023, 0.2027, 0.409], ["O", 0.8437, 0.3181, 0.3778], ["Zr", 0.2631, 0.5541, 0.5644], ["O", 0.8334, 0.3585, 0.7468], ["O", 0.8746, 0.8295, 0.6952], ["Hf", 0.399, 0.1586, 0.3767], ["O", 0.3692, 0.6435, 0.7577], ["O", 0.2448, 0.5493, 0.6503], ["O", 0.0479, 0.6331, 0.3631], ["O", 0.1466, 0.4264, 0.8373], ["O", 0.7181, 0.4362, 0.3792], ["O", 0.0131, 0.0908, 0.6693], ["O", 0.4582, 0.9029, 0.5767], ["O", 0.3356, 0.0744, 0.4565], ["Hf", 0.6012, 0.0739, 0.5449], ["O", 0.2219, 0.2892, 0.6369], ["Hf", 0.1548, 0.2411, 0.556], ["O", 0.6397, 0.4126, 0.4857], ["O", 0.7727, 0.8244, 0.3425], ["H", 0.6884, 0.7466, 0.3442], ["H", 0.0246, 0.4487, 0.2278], ["H", 0.493, 0.585, 0.347], ["H", 0.7826, 0.8662, 0.3076], ["H", 0.633, 0.6691, 0.9098], ["H", 0.5786, 0.3531, 0.9058], ["H", 0.4458, 0.327, 0.8868], ["H", 0.0367, 0.8807, 0.8744]]}, "structure_after_r2scan": {"lattice_angstrom": [[12.271, 0.0, 0.0], [-6.135, 10.627, 0.0], [0.0, 0.0, 24.133]], "sites_fractional": [["Mo", 0.2215, 0.7129, 0.0739], ["Te", 0.8902, 0.3821, 0.0003], ["Te", 0.8898, 0.3799, 0.1473], ["Mo", 0.389, 0.0495, 0.0742], ["Te", 0.0546, 0.712, 0.9994], ["Te", 0.0574, 0.7152, 0.1495], ["Mo", 0.2182, 0.21, 0.0752], ["Te", 0.889, 0.8814, 0.0001], ["Te", 0.8902, 0.8824, 0.1477], ["Mo", 0.3892, 0.5504, 0.0745], ["Te", 0.0563, 0.2144, 0.9988], ["Te", 0.0544, 0.2141, 0.1494], ["Mo", 0.5585, 0.8829, 0.0741], ["Te", 0.2238, 0.5487, 0.9985], ["Te", 0.2244, 0.5495, 0.1489], ["Mo", 0.5575, 0.3809, 0.0761], ["Te", 0.2223, 0.0479, 0.9991], ["Te", 0.2221, 0.046, 0.1495], ["Mo", 0.7216, 0.7133, 0.0746], ["Te", 0.3864, 0.3794, 0.0032], ["Te", 0.3874, 0.3806, 0.149], ["Mo", 0.8887, 0.0502, 0.0737], ["Te", 0.556, 0.715, 0.0001], ["Te", 0.5567, 0.7158, 0.1492], ["Mo", 0.7212, 0.2129, 0.0743], ["Te", 0.3895, 0.8811, 0.0003], ["Te", 0.3896, 0.8814, 0.148], ["Mo", 0.8903, 0.5492, 0.0755], ["Te", 0.5564, 0.2158, 0.0002], ["Te", 0.556, 0.2134, 0.1501], ["Mo", 0.0577, 0.8806, 0.0738], ["Te", 0.7241, 0.5468, 0.0017], ["Te", 0.7234, 0.5487, 0.1505], ["Mo", 0.0595, 0.3818, 0.0737], ["Te", 0.7227, 0.0496, 0.9989], ["Te", 0.723, 0.0485, 0.1494], ["Hf", 0.2229, 0.6662, 0.7145], ["Hf", 0.1037, 0.3703, 0.6769], ["O", 0.4936, 0.5208, 0.4734], ["O", 0.9304, 0.0532, 0.3829], ["Hf", 0.6663, 0.2626, 0.326], ["Hf", 0.9011, 0.0748, 0.7377], ["Hf", 0.1931, 0.0975, 0.6638], ["O", 0.7172, 0.3302, 0.64], ["Hf", 0.4655, 0.2462, 0.7709], ["O", 0.2326, 0.7665, 0.7852], ["Hf", 0.8631, 0.9876, 0.615], ["Zr", 0.6872, 0.0536, 0.8432], ["O", 0.756, 0.0776, 0.4297], ["O", 0.3764, 0.2383, 0.6965], ["O", 0.7065, 0.578, 0.5592], ["O", 0.5324, 0.534, 0.7253], ["O", 0.5012, 0.9694, 0.4775], ["O", 0.4252, 0.6788, 0.5242], ["Hf", 0.5822, 0.7967, 0.573], ["O", 0.3747, 0.0841, 0.8072], ["O", 0.5824, 0.8477, 0.3961], ["O", 0.7732, 0.0211, 0.6729], ["Hf", 0.8198, 0.5109, 0.7655], ["Zr", 0.6057, 0.4875, 0.4148], ["O", 0.0833, 0.4913, 0.7309], ["O", 0.9346, 0.9829, 0.794], ["O", 0.0078, 0.2576, 0.7499], ["O", 0.5323, 0.0338, 0.8805], ["Hf", 0.5751, 0.0139, 0.3921], ["O", 0.0651, 0.4166, 0.3807], ["O", 0.9152, 0.4596, 0.5704], ["O", 0.2634, 0.3995, 0.7229], ["O", 0.2688, 0.9094, 0.5379], ["Hf", 0.9506, 0.2315, 0.4087], ["O", 0.7924, 0.5802, 0.6882], ["O", 0.0373, 0.8676, 0.4011], ["O", 0.5526, 0.6111, 0.3707], ["Hf", 0.2878, 0.3575, 0.4382], ["O", 0.5651, 0.1969, 0.7198], ["O", 0.39, 0.9689, 0.3794], ["Hf", 0.5153, 0.2101, 0.6389], ["Hf", 0.9619, 0.6923, 0.42], ["Hf", 0.9145, 0.2917, 0.5616], ["Hf", 0.5753, 0.5265, 0.8193], ["O", 0.3972, 0.3594, 0.8031], ["O", 0.9731, 0.2768, 0.4851], ["O", 0.7088, 0.9837, 0.5637], ["O", 0.1419, 0.0604, 0.5844], ["O", 0.6899, 0.6624, 0.8803], ["O", 0.4334, 0.5205, 0.5985], ["O", 0.6452, 0.0915, 0.3206], ["Hf", 0.0813, 0.0466, 0.4153], ["O", 0.9024, 0.9244, 0.4756], ["O", 0.328, 0.0439, 0.6321], ["O", 0.604, 0.0996, 0.6329], ["O", 0.5398, 0.3936, 0.89], ["Hf", 0.312, 0.8634, 0.6145], ["O", 0.9865, 0.6891, 0.7548], ["Zr", 0.7845, 0.5027, 0.6112], ["O", 0.1002, 0.3754, 0.5876], ["O", 0.908, 0.5119, 0.4636], ["O", 0.9064, 0.2728, 0.6492], ["O", 0.3074, 0.5233, 0.4138], ["O", 0.3411, 0.7392, 0.4273], ["O", 0.3633, 0.2728, 0.5578], ["Zr", 0.8014, 0.8292, 0.8287], ["Hf", 0.3785, 0.9361, 0.8343], ["O", 0.1357, 0.7257, 0.4565], ["Hf", 0.9586, 0.4516, 0.3249], ["Hf", 0.7468, 0.3446, 0.4528], ["O", 0.7425, 0.2325, 0.5204], ["Zr", 0.5146, 0.4446, 0.5454], ["O", 0.773, 0.6553, 0.4342], ["O", 0.1272, 0.2485, 0.4031], ["O", 0.1821, 0.1548, 0.4854], ["O", 0.7663, 0.8142, 0.5806], ["O", 0.6504, 0.7762, 0.4859], ["Hf", 0.6998, 0.6978, 0.7018], ["O", 0.1341, 0.531, 0.5004], ["O", 0.0672, 0.4434, 0.2674], ["Hf", 0.1658, 0.5801, 0.4224], ["O", 0.8446, 0.228, 0.8539], ["Hf", 0.3007, 0.0907, 0.5359], ["Hf", 0.5154, 0.8051, 0.7309], ["Hf", 0.7385, 0.1979, 0.6917], ["Hf", 0.9983, 0.7687, 0.6812], ["O", 0.2085, 0.6902, 0.5746], ["O", 0.4585, 0.5825, 0.8416], ["O", 0.1643, 0.7645, 0.6685], ["O", 0.6815, 0.8094, 0.7593], ["Hf", 0.0388, 0.6291, 0.5344], ["Hf", 0.3158, 0.8875, 0.4559], ["Hf", 0.4729, 0.6832, 0.4414], ["O", 0.2576, 0.3978, 0.5151], ["O", 0.4228, 0.3244, 0.4053], ["O", 0.7286, 0.9228, 0.8655], ["O", 0.5147, 0.9152, 0.7911], ["O", 0.9604, 0.139, 0.5683], ["Zr", 0.9716, 0.3669, 0.8072], ["O", 0.1174, 0.9428, 0.7039], ["Hf", 0.4025, 0.418, 0.6685], ["O", 0.4933, 0.222, 0.3108], ["O", 0.2193, 0.8452, 0.8796], ["Zr", 0.0778, 0.7221, 0.8318], ["O", 0.7504, 0.6532, 0.7821], ["O", 0.7468, 0.1005, 0.7617], ["O", 0.9594, 0.6709, 0.6071], ["O", 0.6386, 0.4014, 0.7917], ["O", 0.9465, 0.5277, 0.83], ["O", 0.393, 0.8222, 0.6833], ["O", 0.9695, 0.808, 0.8547], ["Hf", 0.8073, 0.7496, 0.511], ["O", 0.4914, 0.1522, 0.5552], ["O", 0.8052, 0.3867, 0.2791], ["O", 0.5856, 0.7537, 0.6579], ["O", 0.962, 0.735, 0.505], ["O", 0.2161, 0.0975, 0.3604], ["O", 0.5532, 0.3966, 0.6273], ["Zr", 0.7698, 0.9234, 0.4239], ["Hf", 0.3057, 0.4749, 0.7988], ["O", 0.592, 0.1914, 0.4101], ["O", 0.834, 0.3048, 0.3806], ["Zr", 0.2608, 0.5506, 0.5648], ["O", 0.8305, 0.3611, 0.7457], ["O", 0.868, 0.8303, 0.6747], ["Hf", 0.3879, 0.1438, 0.3768], ["O", 0.3661, 0.6464, 0.7552], ["O", 0.2412, 0.5525, 0.6506], ["O", 0.037, 0.6175, 0.3634], ["O", 0.148, 0.4335, 0.8364], ["O", 0.7113, 0.4271, 0.3796], ["O", 0.0135, 0.0861, 0.6742], ["O", 0.4719, 0.8791, 0.5817], ["O", 0.3193, 0.0592, 0.4564], ["Hf", 0.595, 0.0612, 0.5478], ["O", 0.2178, 0.2833, 0.637], ["Hf", 0.1498, 0.234, 0.557], ["O", 0.6243, 0.3965, 0.4845], ["O", 0.7675, 0.8132, 0.3477], ["H", 0.6827, 0.7362, 0.3465], ["H", 0.0285, 0.4081, 0.2322], ["H", 0.489, 0.5777, 0.3421], ["H", 0.7843, 0.858, 0.3131], ["H", 0.6392, 0.6737, 0.9081], ["H", 0.5957, 0.3807, 0.9139], ["H", 0.454, 0.3382, 0.9017], ["H", 0.027, 0.8822, 0.8755]]}, "definitions": "The barrier for holes is the channel's valence edge less the insulator's, and that for electrons is the insulator's conduction edge less the channel's. By our own rule, the glass's valence edge passes over one filled level for every 20 anions, which in oxides usually puts it 0.2 to 0.7 eV under the highest, and with nitrogen can put it further. Its conduction edge passes over up to as many empty levels that are spread over fewer than ten atoms.", "run_times": ["r²SCAN and HSE06 on the channel in our DFT code, 2 runs (3 to 12 atoms): 17 to 235 s each on 16 vCPUs (AMD EPYC, Intel Xeon).", "melt, quench and vibrations of the glass with PET-MAD, 6 runs (105 atoms): 1,433 to 2,146 s each on 4 vCPUs (AMD EPYC).", "r²SCAN relaxation of the glass in our DFT code, 6 runs (105 atoms): 159 to 619 s each on 16 vCPUs (AMD EPYC, Intel Xeon).", "levels of the glass in our DFT code, once with HSE06 and twice with dielectric-dependent PBE0, 6 runs (105 atoms): 418 to 557 s each on 16 vCPUs (AMD EPYC).", "melt and quench of the film with PET-MAD, 16 runs (147 atoms): 833 to 2,819 s each on 4 vCPUs (AMD EPYC, Intel Xeon).", "relaxation of the sheet on the film with PET-MAD and D3, 16 runs (183 atoms): 457 to 833 s each on 4 vCPUs (AMD EPYC).", "r²SCAN+rVV10 relaxation of the stack in our DFT code, 16 runs (183 atoms): 135 to 378 s each on 16 vCPUs (AMD EPYC, Intel Xeon)."]}